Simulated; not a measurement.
{"formula": "SbAs", "space_group": "R3m", "property": "relaxed structure and ground state", "method": {"name": "rVV10", "program": "VASP 6.6.1", "in_general": "The crystal is relaxed with density functional theory in VASP, a plane-wave PAW code, using rVV10, a nonlocal van der Waals functional, with spin. DFT starts from a learned potential's guess (PET-MAD or PET-OMat) where that lies near the starting structure, and from the starting structure too where the guess goes far. A few collinear magnetic orders are tried wherever a moment survives, and the relaxation keeps the starting symmetry unless such an order lowers it. All this is at 0 K, for perfectly ordered crystals, without zero-point energy, spin–orbit coupling or a Hubbard U. VASP gives the energies, forces and stresses, and our own optimiser moves the atoms and the cell, with the stress corrected for the finite cutoff.", "caveats": ["SbAs is usually described with Sb and As sharing the one site of arsenic's structure. This is an ordered model of it, in R3m."]}, "structure": {"cell": {"a": 4.141, "c": 11.322}, "sites": [["Sb", "3a", 0, 0, 0.232], ["As", "3a", 0, 0, 0.7739]], "relaxed_in": "rVV10", "starting_structure": "a guess, made by ordering Sb and As on the sites of arsenic's structure, in the cell of an entry of the Crystallography Open Database", "before_relaxation": {"space_group": "R3m", "cell": {"a": 4.025, "c": 10.837}, "sites": [["Sb", "3a", 0, 0, 0.232], ["As", "3a", 0, 0, 0.768]]}}, "values": {"volume_Å3_per_atom": 28.02, "density_g_per_cm3": 5.83, "formation_energy_eV_per_atom": -0.009, "band_gap_eV": 0.0, "magnetic_order": "none"}, "notes_on_the_results": {"notes": ["Relaxed SbAs: space group R3m, 2 atoms in the primitive cell, 28.02 Å³ per atom, 5.83 g/cm³", "Neighbours: Sb has 6 As (3 at 2.78 and 3 at 3.36 Å) [SbAs₃ trigonal pyramid]. As has 6 Sb (3 at 2.78 and 3 at 3.36 Å).", "The strongest bonds, judged by their lengths, form layers, and the shortest contact between those is Sb–As at 3.36 Å. The longer bonds between the layers would make it count as three-dimensional if all were about 0.1 Å shorter, so calling it layered says little about how firmly the layers hold.", "Formation energy: −0.009 eV per atom, from rhombohedral Sb (space group R-3m) and grey As (space group R-3m).", "Magnetism: no moments survive from a start with parallel spins.", "Band gap (rVV10): none, as the valence and conduction bands overlap, by at least 0.41 eV. The density of states at the Fermi level, averaged over about 0.1 eV, is 0.12 per eV per atom."]}, "run_times": {"this_calculation": ["The learned potential PET-MAD, first guess at the structure, which DFT may not use (2 atoms): 29 s on 4 vCPUs (AMD EPYC).", "VASP, rVV10 single point (2 atoms, 108 k-points, spin-polarised, light settings): 11 s on 16 vCPUs (AMD EPYC).", "The learned potential PET-OMat, finite-difference Hessian to precondition DFT's relaxation, 3 runs (2 atoms): 7 s each on 4 vCPUs (Intel Xeon), summing to 21 s.", "VASP, rVV10 relaxation, 3 runs (2 atoms): from 51 s (6×6×6 k-mesh, 4 steps) to 2.3 min (1,024 k-points, 4 steps) on 16 vCPUs (Intel Xeon), summing to 4.9 min.", "VASP, rVV10 single point with band energies (2 atoms, 800 k-points, bands at 871 k-points): 87 s on 16 vCPUs (AMD EPYC).", "Together these used 1.8 vCPU-hours."]}}